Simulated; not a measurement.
{"formula": "Sc4IrGa3", "space_group": "P4/mmm", "property": "optical response and colour of a metal", "method": {"name": "r²SCAN", "program": "dft", "known_error": "In our tests on 21 metals, its reflectance near 633 nm missed the measured one by 4 percentage points in the median, but by 19 to 28 in copper, TiN and AuAl₂, and in an earlier test by 38 in VN."}, "notes": ["The spectrum is that of independent particles, without local fields or spin–orbit coupling. The free electrons' damping isn't calculated, but taken as 0.1 eV. The transitions between bands are smeared by 0.1 eV, and their lifetimes, which would smooth peaks and dips, are left out.", "A reflectance is a flat surface's at normal incidence, and the colour is that of its mirror reflection in daylight. They and ε are means over polarisations. The film is free-standing and has that mean ε, and the sunlight is AM1.5G. The sphere is far smaller than the wavelength, and a value for a range is a mean over photon energy.", "The lowest plasmon is taken as the first energy at which ε₁ rises through zero with an ε₂ under 2, or under 5 if that zero is sharp. The strongest peak of energy loss can lie far higher. Over 8 eV ε₁ often grazes zero, so the plasmon can be many eV wide, and another zero could have counted. Its energy hasn't been tested against measurement."], "values": {"unscreened_plasma_energy_of_free_electrons_eV": 3.46, "least_unscreened_plasma_energy_over_polarisations_eV": 2.77, "polarisation_of_plasmon_and_onset": "across c", "lowest_plasmon_eV": 14.42, "interband_onset_eV": null, "reflectance_percent": {"450 nm": 55, "550 nm": 56, "633 nm": 57, "650 nm": 58}, "permittivity_at_633_nm": {"ε1": -0.35, "ε2": 24}, "interband_ε2": {"0.5 eV": 26, "0.75 eV": 24, "1 eV": 23, "1.25 eV": 35, "1.5 eV": 39, "2 eV": 24, "3 eV": 13, "5 eV": 10}, "plasmonic_quality_−ε1/ε2_at_633_nm": 0.01, "colour_CIELAB": {"L*": 80, "a*": 0, "b*": 1, "C*": 1}, "sunlight_absorbed_by_an_opaque_piece_percent": 43, "daylight_through_a_10_nm_film_percent": 20, "width_of_hyperbolic_range_eV": 0.0, "absorption_of_a_small_sphere_in_water_um2_per_um3": {"400 to 700 nm": 14, "700 to 1350 nm": 3.5}, "mean_interband_ε2_from_800_to_2500_nm": 29}, "structure": {"cell": {"a": 3.31, "c": 13.227}, "sites": [["Sc", "2g", 0, 0, 0.1163], ["Sc", "2g", 0, 0, 0.3708], ["Ir", "1c", 0.5, 0.5, 0], ["Ga", "1d", 0.5, 0.5, 0.5], ["Ga", "2h", 0.5, 0.5, 0.243]], "relaxed_in": "r²SCAN", "starting_structure": "a calculated one from the Alexandria database"}, "ground_state": {"method": "r²SCAN", "program": "dft", "energy_above_hull_meV_per_atom": 29, "magnetic_order": "none"}, "notes_on_the_results": {"notes": ["The free electrons' plasma energy is 3.46 eV (3.8 across c and 2.8 along c). The plasmon is given for light polarised across c, where the crystal conducts best. That polarisation's ε₁ first rises through zero at 0.65 eV, but with an ε₂ of 29 that is too damped to count as a plasmon. The lowest zero that is sharp, or has little loss, is the plasmon at 14.42 eV.", "Up to 8 eV, the mean ε₂ of the transitions between bands has a local peak of 42 at 1.4 eV. For light polarised across c, the ε₂ of the transitions between bands is already over 1 at 0.3 eV, the lowest energy that is looked at, so no onset is given. A clear window, in which it stays under 1 just above the plasmon, is looked for only where the plasmon lies under 5 eV.", "At 633 nm, by axis, ε is 0.59 + 24i across c and −2.2 + 25i along c. Depending on the polarisation, it reflects 56% across c and 59% along c, a contrast of 3 points.", "The absorption of a small sphere of it in water has no strong, clear peak between 0.5 and 5 eV, but rises to 53 μm² per μm³ by 5 eV. The sphere's plasmon needs ε₁ near −3.5 and a small ε₂.", "From 1.86 eV to 2.15 eV, ε₁ is negative for one polarisation and positive for another, and that is the widest of several such stretches. But to count as hyperbolic it has to be larger in size than ε₂ in both, and no such range is 0.05 eV wide. Within that stretch it comes nearest at 2.00 eV, where ε is 0.61 + 24i across c and −2.1 + 24i along c."]}, "run_times": {"this_property": ["r²SCAN single point with independent-particle optics (8 atoms, 392 k-points, 121 bands, k·p interpolation between the k-points): 72 s on 4 vCPUs (AMD EPYC)."]}}